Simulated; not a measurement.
{"formula": "Ba8Ni2Cu", "space_group": "C2/m", "property": "orbital make-up of the electronic states", "method": {"name": "r²SCAN, with Löwdin's projections of the states", "program": "our DFT code", "known_error": "In our tests on 61 crystals, our DFT code and VASP agreed within 0.05 eV on a centre and 1 point on a share nine times in ten, but another choice of orbitals often changes a share by 10 to 60% of itself, and typically moves a centre by 0.1 eV, or by 0.3 for an early metal's d and 0.7 for a metal's p."}, "notes": ["Our DFT code projects the states on free atoms' orbitals, made orthogonal by Löwdin's method, and our own script averages over energy, so counts and shares are approximate.", "A shell's centre is the mean energy of the middle 80% of its filled states, over all its element's atoms, and its marks are the means around their 10% and 90% points. Its count includes its share of the bonds, so a formally empty shell has one too.", "Energies are from the Fermi level, and states are counted down to −12 eV, or −17 for Ba 5p. A shell may have gaps between its marks, so its centre is a mean and needn't be a level. Weight in a distant band can pull a mark far out, and the centre too.", "Densities of states are of both spins, and are converged to about 5%, except beside narrow peaks and in dips. Those at the Fermi level are averaged over about 0.1 eV, so beside a steep edge they take in its tail.", "The rest of the states lies in shells that aren't named, such as most elements' outer s, or in no orbital, as between the atoms. Most metals' empty p shells aren't projected on, so their neighbours' counts and shares take in part of that weight.", "The empty d shell of Ba is projected on for the shares, and not for the counts.", "The d shell of Ba is wide enough to take in part of the neighbours' states, so its weight at the Fermi level can be too high.", "These states are calculated without spin–orbit coupling, which would split Ba 5p."], "caution": "The crystal's structure or ground state is in some doubt; see the notes after the results.", "values": {"filled_shells": {"Ba 5p": {"electrons_per_atom": 6.0, "centre_eV": -14.41, "lower_mark_eV": -14.7, "upper_mark_eV": -14.1}, "Ni 3d": {"electrons_per_atom": 9.2, "centre_eV": -1.38, "lower_mark_eV": -1.5, "upper_mark_eV": -1.2}, "Cu 3d": {"electrons_per_atom": 9.9, "centre_eV": -2.89, "lower_mark_eV": -3.0, "upper_mark_eV": -2.8}}, "states_at_the_fermi_level_per_eV_per_atom": 0.65, "mean_states_per_eV_per_atom_in_ranges_from_the_fermi_level": {"−1.5 to 0 eV": 1.65, "−0.3 to 0 eV": 0.76, "0 to 0.3 eV": 0.71, "0 to 1.5 eV": 1.53}, "shares_at_the_fermi_level_percent": {"Ba 5d": 72, "Ni 3d": 4, "Cu 3d": 1, "the rest": 23}, "states_at_the_fermi_level_per_eV_per_atom_of_its_element": {"Ba 5d": 0.64, "Ni 3d": 0.16, "Cu 3d": 0.038}}, "structure": {"cell": {"a": 14.183, "b": 10.999, "c": 6.751, "beta": 91.65}, "sites": [["Ba", "4i", 0.1774, 0, 0.7356], ["Ba", "4i", 0.3955, 0, 0.2567], ["Ba", "8j", 0.1108, 0.2267, 0.2363], ["Ni", "4i", 0.3886, 0, 0.758], ["Cu", "2a", 0, 0, 0]], "relaxed_in": "r²SCAN", "starting_structure": "a calculated one from the Alexandria database"}, "ground_state": {"method": "r²SCAN", "program": "our DFT code", "energy_above_hull_meV_per_atom": 104, "magnetic_order": "ferromagnetic", "kind_of_order_is_decided_in_this_method": false}, "notes_on_the_results": {"notes": ["Within 1.5 eV of the Fermi level the density of states, per eV and atom and averaged over about 0.1 eV, is highest (4.94) at −1.40 eV. It stays above half of that from −1.58 to −1.18 eV, which reaches beyond those 1.5 eV. Within 1.5 eV of the Fermi level it is lowest (0.62) at +0.05 eV.", "The remaining notes are on the crystal's structure and ground state.", "The magnetic order is undecided, since no order with opposed spins was tried. DFT often gives a metal weak moments that the real one lacks, so this one's may not be real."]}, "run_times": {"this_property": ["Our DFT code, r²SCAN single point with density of states, 4 runs (11 atoms, 640-point k-mesh for the density of states, spin-polarised): from 3.7 min (96 k-points) to 14 min (288 k-points) on 16 vCPUs, summing to 29 min.", "Our DFT code, r²SCAN single point with density of states, 2 runs (11 atoms, 288 k-points, 640-point k-mesh for the density of states, spin-polarised): 18 to 20 min each on 32 vCPUs (Intel Xeon).", "Together these used 28 vCPU-hours.", "Of these, the runs added for the analysis of the shells (methods run: r²SCAN) used 14 vCPU-hours.", "Of these, the runs added for the analysis of the Fermi level (methods run: r²SCAN) used 14 vCPU-hours.", "A calculation may also rest on runs that weren't added for it."]}}